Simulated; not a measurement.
{"formula": "BiFe2SnO6", "space_group": "P1", "property": "magnetocrystalline anisotropy and orbital moments", "method": {"name": "r²SCAN with spin–orbit coupling, by second variation with a local stand-in for r²SCAN's exchange–correlation kernel in the spins' response", "program": "dft", "known_error": "On insulators with first-row d³ or high-spin d⁵ ions in our tests, it missed the measured anisotropy by up to 0.35 meV per magnetic atom."}, "notes": ["The finest k-mesh has 2,744 points, with 77 empty bands and a smearing of 0.1 eV.", "The remaining notes are on the crystal's structure and ground state.", "In our tests on oxides, the gap in r²SCAN with a U missed measured ones by 0.5 eV on average, and was about as often too wide as too narrow.", "r²SCAN+U can choose the wrong magnetic order, or give one to a crystal that really has none."], "caution": "Some of these results are doubtful; see the notes after them.", "structure": {"cell": {"a": 5.4, "b": 5.399, "c": 5.748, "alpha": 91.05, "beta": 117.03, "gamma": 119.78}, "sites": [["Bi", "1a", 0, 0, 0], ["Fe", "1a", 0.5465, 0.2703, 0.8335], ["Fe", "1a", 0.564, 0.7837, 0.3548], ["Sn", "1a", 0.9659, 0.4855, 0.4596], ["O", "1a", 0.0511, 0.1856, 0.6374], ["O", "1a", 0.0881, 0.4507, 0.1671], ["O", "1a", 0.4418, 0.8814, 0.6422], ["O", "1a", 0.5147, 0.0705, 0.1699], ["O", "1a", 0.7046, 0.6319, 0.158], ["O", "1a", 0.7516, 0.5787, 0.6364]], "relaxed_in": "r²SCAN+U (U = 2.5 eV on Fe)", "starting_structure": "a calculated one from the Alexandria database"}, "values": {"anisotropy_constant_MJ_per_m3": null}, "ground_state": {"method": "r²SCAN+U", "program": "dft", "energy_above_hull_meV_per_atom": 85, "magnetic_order": "ferrimagnetic"}, "notes_on_the_results": {"notes": ["None of the figures below is given as a value, since r²SCAN loses the gap that the crystal has in its ground state.", "Spin–orbit coupling is added to the collinear state by second variation. In r²SCAN the spin moments within atomic spheres are Fe1 −3.39, Fe2 3.75, O1 0.03, O2 0.10, O4 0.10, O5 0.08, O6 0.03 μB. This calculation leaves out the U, so its moments and gap differ from the ground state's. The net spin moment gives μ₀M = 0.07 T.", "The easiest direction comes out as [0.44 1 0.40]. Spins along [1 0.29 0.13] cost 0.271 meV per magnetic atom more, and along [0.38 −0.17 1], the hardest, 0.352. The barrier between the first two is K = 0.71 MJ/m³, to within about 0.04 from the k-points and their smearing.", "Orbital moments within atomic spheres, in second variation, with the spins along [0.44 1 0.40] and then along [1 0.29 0.13], and positive where parallel to the atom's spin: Fe1 0.052 and 0.033; Fe2 0.023 and 0.024 μB.", "In the calculated order, spins are opposed in all of the Fe1–Fe2 pairs at 3.83 Å and in all at 3.90 Å. An element's sites are numbered as they come in the structure. The real crystal's pattern can be another."]}, "run_times": {"this_property": ["r²SCAN single point with force-theorem magnetic anisotropy, 3 runs (10 atoms, spin-polarised): from 43 s (100 k-points) to 7.8 min (7×7×7 k-mesh, 14×14×14 k-mesh for the non-self-consistent bands) on 16 vCPUs (AMD EPYC), summing to 10 min.", "pymatgen, Ewald sums of magnetic dipoles: 1 s on 4 vCPUs (AMD EPYC).", "Together these used 2.8 vCPU-hours."]}}